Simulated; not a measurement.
{"formula": "NbPt3", "space_group": "Pmmn", "property": "surface energy and work function", "of": {"face": "(0 0 1)", "termination": "2 Pt, with NbPt at 0.86 Å beneath it as cut"}, "method": {"name": "r²SCAN on a slab", "program": "dft", "known_error": "In our r²SCAN tests, work functions were 0.2 eV too low on average and up to 0.7 (37 faces of 16 crystals), and five elements' mean surface energies within 21% of measurement; compounds' are untested."}, "notes": ["The surface stress is rough: in our test on one face of a metal, it went from 0.8 to 1.9 N/m with the mesh and the thickness.", "The cut breaks 31.3 Pt–Pt (2.81 to 2.84 Å) and 15.7 Nb–Pt (2.85 Å) bonds per nm², for the two new faces together.", "The slab is bare and stoichiometric. A learned potential (PET-OMat) chose its cut and starting positions, from which r²SCAN relaxed it. A reconstruction may have been missed, and no other thickness was tried.", "The values leave out spin–orbit coupling."], "values": {"surface_energy_J_per_m2": 1.92, "work_function_eV": 5.25, "tensile_surface_stress_averaged_over_directions_N_per_m": 2.8, "outer_atoms_move_out_from_slab_middle_A": {"Pt": -0.11}}, "structure": {"origin_choice": 2, "cell": {"a": 4.59, "b": 5.565, "c": 4.899}, "sites": [["Nb", "2a", 0.25, 0.25, 0.1581], ["Pt", "2b", 0.25, 0.75, 0.1591], ["Pt", "4e", 0.25, 0.5001, 0.665]], "relaxed_in": "r²SCAN", "starting_structure": "a calculated one from the Materials Project", "slab": {"atoms": 24, "thickness_A": 14.7, "surface_cell": {"a": 4.59, "b": 5.57, "gamma": 90.0}}}, "ground_state": {"method": "r²SCAN", "program": "dft", "energy_above_hull_meV_per_atom": 0, "magnetic_order": "none"}, "run_times": {"this_property": ["The learned potential PET-OMat, screening and relaxations of candidate slabs, 3 runs (at most 112 atoms): from 17 s (1 face) to 77 s (12 faces) on 16 vCPUs, summing to 2.0 min.", "r²SCAN relaxation in a fixed cell, 4 runs (cell with vacuum): from 99 s (24 atoms, 56 k-points, 4 steps) to 12 min (48 atoms, 32 k-points, 6 steps) on 16 vCPUs, summing to 22 min.", "r²SCAN single point, 8 runs: from 14 s (8 atoms, 1,680 k-points) to 3.5 min (48 atoms, 72 k-points, cell with vacuum) on 16 vCPUs, summing to 7.8 min.", "Together these used 8.5 vCPU-hours.", "These runs were for 4 cuts of its faces together."]}}